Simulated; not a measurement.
{"formula": "CaMgGe", "space_group": "P-62m", "property": "refractive index and optical absorption", "method": {"name": "r²SCAN by independent particles, moved to HSE06's gap, without excitons, local fields, phonons or spin–orbit coupling", "program": "dft"}, "notes": ["Optical spectrum by independent particles, in the DFT code with r²SCAN, without excitons, local fields, phonons or spin–orbit coupling. Every transition is moved up by 0.18 eV, which makes the least direct gap 0.26 eV, as in HSE06. That is also its band gap."], "caution": "Some of these results are doubtful; see the notes after them.", "values": {"refractive_index_at_589_nm": null, "onset_of_direct_absorption_at_1_per_μm_eV": null}, "structure": {"cell": {"a": 7.312, "c": 4.473}, "sites": [["Ca", "3f", 0.4225, 0, 0], ["Mg", "3g", 0.7481, 0, 0.5], ["Ge", "1a", 0, 0, 0], ["Ge", "2d", "1/3", "2/3", 0.5]], "relaxed_in": "r²SCAN", "starting_structure": "a calculated one from the Open Quantum Materials Database"}, "ground_state": {"method": "r²SCAN", "program": "dft", "energy_above_hull_meV_per_atom": 13, "magnetic_order": "none"}, "notes_on_the_results": {"notes": ["The unshifted direct gap is under 0.15 eV. The dipoles grow as one over that gap, and a shift doesn't shrink them, so the absorption near the edge can be far too high. So none of the figures in these notes is given as a value.", "The transition across r²SCAN's least direct gap, at Γ, is weak: its Kane energy 2|p|²/m is 0.03 eV, as a mean over polarisations (0.00 across c and 0.08 along c). The first one at that point whose mean Kane energy is 1 eV or more lies 0.18 eV higher.", "Averaged over polarisations, absorption reaches 1 per μm (10⁴ cm⁻¹) at 1.11 eV, which is 0.85 eV above the band gap of 0.26 eV, and 10 per μm at 1.75 eV. At 589 nm (2.10 eV) it is 77 per μm. Direct absorption that is under 1 per μm, but can still matter in a thick piece, begins at the least direct gap of 0.26 eV.", "The polarisations' onsets lie close together: their spread, from where one reaches 1 per μm to where all do, is 0.06 eV.", "Up to 7 eV, the mean ε₂, smoothed by 0.1 eV, has peaks of 1.0 at 0.7 eV and 40 at 2.1 eV.", "With the ions held, the mean permittivity is 17.14 in the static limit, for a long-wave index of 4.14 and a birefringence of 0.240. At 589 nm the mean refractive index is 6.13 (6.18 across c and 6.23 along c), with a birefringence of 0.052. That photon's energy lies above the direct gap, so the index there is the real part of a complex one, and can change fast with the wavelength. The mean index doesn't rise from 656 nm to 486, where it is 6.92 and 3.71, so it has no Abbe number.", "Sunlight (AM1.5G) offers 69.0 mA/cm² above the band gap of 0.26 eV, of which a film 500 nm thick on a mirror, with no reflection at its front, absorbs 53.0. With only the radiative loss of a perfect absorber with that gap, the film's efficiency would be 2.4%.", "The shift exceeds the gap that it corrects, so the strength of the absorption near the edge is uncertain.", "The remaining notes are on the crystal's structure and ground state.", "The crystal lies 13 meV per atom above another structure of this formula, one from the Materials Project in space group Pnma.", "In r²SCAN, a gap as narrow as this crystal's is often half the real one, or less."], "on_the_method": {"known_error": "Our tests don't cover a spectrum that fails its checks."}}, "run_times": {"this_property": ["HSE06 single point with band energies, 3 runs (9 atoms, 96 k-points): from 40 s (bands at 2 k-points) to 44 s (bands at 3 k-points) on 16 vCPUs (AMD EPYC), summing to 2.1 min.", "r²SCAN single point with independent-particle optics (9 atoms, 360 k-points, 105 bands, k·p interpolation between the k-points): 43 s on 4 vCPUs (AMD EPYC).", "r²SCAN single point with independent-particle optics (9 atoms, 360 k-points, 1 k-point for the optics, 27 empty bands): 27 s on 4 vCPUs (AMD EPYC).", "Together these used 39 vCPU-minutes."]}}